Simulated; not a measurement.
{"formula": "CrRu6Ir2", "space_group": "C2/m", "property": "Bader charges", "method": {"name": "r²SCAN, with Bader's analysis of the density", "program": "our DFT code", "known_error": "In our tests on over 100 crystals, our DFT code's and VASP's mean charges of an element differed by 0.01 e in the median, and by about 0.3 e at most, in perchlorates, where our DFT code's match a calculation with all the electrons."}, "notes": ["Sites are numbered by element in the order of the structure's list, and are given only where an element's atoms differ by 0.05 e or more.", "A Bader charge is not an oxidation state: in a salt it's usually smaller, and in an alloy it also counts how the atoms share the space.", "Our own script averages the atoms' charges, and gives any maximum of the density on a bond between two like atoms of a non-metal or metalloid to those atoms.", "Electrons between the atoms, as in an electride, count as an atom's unless the density has a maximum there.", "The values leave out spin–orbit coupling.", "The remaining notes are on the crystal's structure and ground state.", "r²SCAN puts the magnetic metals Cr, Fe and Co too low in energy beside many of their compounds, so one that has been made can seem unstable, most of all where that element is among its competing phases.", "r²SCAN can give a metal moments that are too large, or that the real one lacks, and can choose the wrong order."], "values": {"mean_charges_e": {"Cr": 0.91, "Ru": 0.02, "Ir": -0.52}, "charges_of_unlike_sites_e": {"Ru1": 0.05, "Ru2": 0.08, "Ru3": -0.07}, "mean_basin_volumes_Å3": {"Cr": 9.8, "Ru": 13.5, "Ir": 15.8}}, "structure": {"cell": {"a": 14.081, "b": 2.702, "c": 6.632, "beta": 103.51}, "sites": [["Cr", "2a", 0, 0, 0], ["Ru", "4i", 0.0739, 0, 0.6669], ["Ru", "4i", 0.2598, 0, 0.3355], ["Ru", "4i", 0.3293, 0, -0.0014], ["Ir", "4i", 0.4083, 0, 0.6672]], "relaxed_in": "r²SCAN", "starting_structure": "a calculated one from the Alexandria database"}, "ground_state": {"method": "r²SCAN", "program": "our DFT code", "energy_above_hull_meV_per_atom": 62, "magnetic_order": "antiferromagnetic"}, "run_times": {"this_property": ["Our DFT code, r²SCAN single point with Bader charges (18 atoms, 378 k-points, spin-polarised): 1.8 min on 16 vCPUs (AMD EPYC)."]}}